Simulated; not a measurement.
{"material": "amorphous Ge₁₅P₆Te₇₉", "family": "selector and phase-change alloys", "design": {"base": "Te", "second": "Ge", "second_percent": 15, "third": "P", "third_percent": 6, "fourth": null, "fourth_percent": 0}, "nominal_atomic_percent": {"Ge": 15.0, "P": 6.0, "Te": 79.0}, "method": "A learned potential (a NEP) cooled 6 melts of about 100 atoms (starting temperature 1200 K) at 0.7 K/ps, under 0.3 GPa, and another, PET-MAD, annealed them. r²SCAN+rVV10 then relaxed each glass's atoms and volume at 0 K. The melts were cooled under a load, which was chosen to bring six trial glasses near their measured densities. So fast a quench leaves more disorder than a real glass has, and the composition may really crystallise or unmix. VASP then calculated the cells in r²SCAN+rVV10 at one k-point, without spin. A cell counts as relaxed if no force is over 0.15 eV/Å. A learned potential proposes how the ions follow a strain or a field, and directions in which it slides are pinned. That can leave one cell's modulus a fifth too high. The moduli are Voigt's averages, an upper bound. Neighbours are counted within 0.4 Å of the sum of their covalent radii but not across four-membered rings, and their means are over the atoms. The mean bond length averages each kind of bond's median. The formation energy is from the elements' crystals and molecules, whose runs had their own cutoff and k-meshes, with no correction. The electrons' responses are plain r²SCAN's. The spectrum is of independent electrons on a finer mesh, with the empty bands raised by HSE06's shift. Tauc's line is fitted where α is 100,000 to 400,000 per cm. The index is at 1550 nm, from that spectrum alone. The index leaves out the defects' absorption, below the Tauc gap or under 0.25 eV in r²SCAN. A nearly gapless cell's index can be a fifth from the others'.", "check_against_measurements": {"summary": "Against measurements on chalcogenide films and glasses, this method's mean error, and its root-mean-square error in a change, were: density 3% low and 4% (32 cases, and 1 with no value); Young's modulus 14% low and 20% (32 cases); index 7% high and 11% (18 cases); dielectric constant κ 4% high and 24% (8 cases, and 2 with no value); Tauc gap 22% low and 29% (27 cases). Over amorphous materials of all sorts, they were 1% high and 2% for 50 bond lengths, and 1% high and 13% for 53 coordination numbers. Between like materials the Tauc gap did no better than predicting no change. There were too few cases to judge dielectric constant κ. No formation energy or thermal conductivity was compared.", "properties": {"density": {"bar": "met", "least_change_taken_as_resolved": "10%"}, "Young's modulus": {"bar": "missed, with an error in a change of 20%, against a bar of 13% and 44% for predicting no change", "least_change_taken_as_resolved": "22%"}, "refractive index": {"bar": "missed, with an error in a change of 11%, against a bar of 3.5% and 22% for predicting no change", "least_change_taken_as_resolved": "13%"}, "mean bond length": {"bar": "missed, with an error in a change of 2.7% among films, against a bar of 2% and 22% for predicting no change", "least_change_taken_as_resolved": "4%"}, "mean coordination number": {"bar": "missed, with an error in a change of 13% (15% among films), against a bar of 10% and 69% for predicting no change", "least_change_taken_as_resolved": "17%"}}, "failed": {"Tauc gap, between like materials": "an error in a change of 29%, against a bar of 9% and 24% for predicting no change"}}, "remarks": ["Tauc's line is fitted to the cells' mean r²SCAN spectrum of independent electrons, raised by that much, where α is 100,000 to 400,000 cm⁻¹."], "density_g_per_cm3": {"mean": 5.397, "standard_error": 0.041, "cells": 6}, "youngs_modulus_gpa": {"mean": 18.055, "standard_error": 0.167, "cells": 5}, "refractive_index": {"mean": 4.388, "standard_error": 0.117, "cells": 4}, "tauc_gap_ev": {"mean": 0.586, "standard_error": 0.098, "cells": 4}, "mean_coordination": {"mean": 2.467, "standard_error": 0.013, "cells": 6}, "mean_bond_length_angstrom": {"mean": 2.691, "standard_error": 0.005, "cells": 6}, "formation_energy_ev_per_atom": {"mean": 0.098, "standard_error": 0.002, "cells": 6}, "reuss_lower_bound_on_youngs_modulus_gpa": 16.225, "neighbours": {"Ge": {"Ge": {"number": 0.022, "median_distance_angstrom": 2.465}, "P": {"number": 0.222, "median_distance_angstrom": 2.392}, "Te": {"number": 3.533, "median_distance_angstrom": 2.636}}, "P": {"Ge": {"number": 0.556, "median_distance_angstrom": 2.392}, "P": {"number": 1.444, "median_distance_angstrom": 2.206}, "Te": {"number": 1.167, "median_distance_angstrom": 2.527}}, "Te": {"Ge": {"number": 0.671, "median_distance_angstrom": 2.636}, "P": {"number": 0.089, "median_distance_angstrom": 2.527}, "Te": {"number": 1.405, "median_distance_angstrom": 2.82}}}, "spectrum": {"note": "Near and below the gap it includes the defect states that so fast a quench leaves.", "photon_energy_ev": [0.1, 0.6, 1.1, 1.6, 2.1, 2.6, 3.1, 3.6], "epsilon_2": [0.0, 12.888, 8.209, 14.531, 17.264, 16.811, 13.845, 11.115]}, "notes_on_the_results": {"remarks": ["Cell 1 gave no response to a field. Its gap in r²SCAN is under 0.25 eV, which is too narrow for a finite field.", "Cell 2 gave no response to a field. Its gap in r²SCAN is under 0.25 eV, which is too narrow for a finite field.", "Cell 3 gave no response to a field. Its gap in r²SCAN is under 0.25 eV, which is too narrow for a finite field.", "Cell 3 gave no elastic constants. The learned potential, which proposes the ions' moves, kept sliding into other minima.", "Cell 4 gave no response to a field. Its gap in r²SCAN is under 0.25 eV, which is too narrow for a finite field.", "HSE06's highest filled and lowest empty levels at Γ, which may be a defect's, lie 0.40, 0.22, 0.32, 0.21 eV apart in the cells. It puts the six levels on each side of the gap 0.27 eV further apart, on average, than r²SCAN does.", "The cells' own indices are 4.118, 4.689, 4.435, 4.342, and those cells' mean density is 5.407 g/cm³.", "These cells' mean spectrum absorbs at the index's wavelength (α is about 70,000 cm⁻¹), so that figure is the real part."]}, "run_times": ["melt and quench on a learned NEP in LAMMPS, and an anneal on PET-MAD-S 1.6, 6 runs (100 atoms): 943 to 1,014 s each on 4 vCPUs (AMD EPYC).", "r²SCAN+rVV10 relaxation in VASP, 6 runs (100 atoms): 1,071 to 3,111 s each on 16 vCPUs (AMD EPYC).", "a step, with no result, 4 runs: 129 to 167 s each on 16 vCPUs (AMD EPYC).", "r²SCAN+rVV10 elastic constants in VASP, 5 runs (100 atoms): 1,019 to 1,918 s each on 16 vCPUs (AMD EPYC, Intel Xeon).", "HSE06 levels in VASP, 4 runs (100 atoms): 192 to 272 s each on 16 vCPUs (AMD EPYC, Intel Xeon).", "r²SCAN optical spectrum in VASP, 4 runs (100 atoms): 651 to 811 s each on 16 vCPUs (AMD EPYC).", "r²SCAN+rVV10 elastic constants in VASP, with no result: 274 s on 16 vCPUs (AMD EPYC)."]}